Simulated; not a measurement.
{"reaction": "SnH3F → SnH3 + F", "what": "Loss of F from fluorotrihydridotin as a radical, in the gas", "about": "Each species is calculated as one uncharged molecule in vacuum, in its lowest form found, whatever its form in a real solid, liquid or vapour. Molecules are chosen to fill series, and some have never been made.", "series": ["Loss of F from MH3F as a radical, in the gas", "Loss of X from SnH3X as a radical, in the gas", "Loss of F from SnFZ3 as a radical, in the gas", "Loss of F from SnFₙH₄₋ₙ as a radical, in the gas"], "method": {"program": "The DFT code, in Gaussian basis sets, with all electrons and scalar relativity (X2C).", "structures": "Shapes, conformers and spins were searched with the learned potential OrbMol-v2. The lowest few of each spin were then relaxed in PBE0-D3(BJ), which also gave the harmonic vibrations. That used x2c-TZVPPall on C and H, and the energies' basis on other atoms.", "energies": "Single points on those structures, each with a search for lower electronic states, in x2c-TZVPPall (quadruple zeta from K on) with added diffuse functions, and with no counterpoise correction. Open shells are unrestricted, and so is a singlet where that lowers it. Each species has the spin that is lowest in ωB97M-V, which is the main method. ωB97M(2) is a double hybrid.", "CCSD(T)": "On restricted Hartree–Fock orbitals, in x2c-TZVPPall, plus MP2's change on going to x2c-QZVPPall with added diffuse functions. Hf to Hg instead have cc-pwCVTZ-PP and cc-pwCVQZ-PP, with core potentials. The valence is correlated, with any shells just under it, and the rest is frozen. It isn't extrapolated to a complete basis.", "thermal_terms": "An ideal gas at 1 bar, of rigid rotors with PBE0-D3(BJ)'s unscaled harmonic vibrations. The entropy of modes under about 100 cm⁻¹ is damped by Grimme's formula. Only one conformer counts, so entropies and free energies of floppy molecules are rough. All the methods share these terms, and the spin–orbit shift.", "charges_and_bond_orders": "Intrinsic charges and spin populations come from the DFT code's own form of intrinsic atomic orbitals, and bond orders are Wiberg–Mayer indices in similar orbitals.", "spin_orbit_coupling": "Its shift is that of self-consistent two-component PBE0, in a triple-zeta basis with spin–orbit core potentials on heavy atoms. A light degenerate radical has its first-order lowering instead, and a free F, Cl or Br atom has its hydride's shift plus that lowering (an atom's from the DFT code's built-in PBE atom)."}, "check_against_measurements": "On 36 measured main-group bond enthalpies (nearly all to H, halogens or alkyls, and none of them to Ga or In), ωB97M-V is off by a mean of 10 kJ/mol (3.1%), and passes the marks that were set beforehand. Its changes between like molecules are 18% off, and 40 of the 40 clear ones have the right sign. The other methods' mean errors are PBE0-D3(BJ) 4.7% on 39, r²SCAN-D4 5.4% on 39, ωB97M(2) 3.3%, CCSD(T) 3.3% on 38. Cases that the two ωB97M functionals were probably fitted to don't count for those.", "check_of_the_search": "Of 139 random reactions that were searched again, with 2.5 times the effort and other random starts, 0 of 263 species and 2 of 32 saddles came out over 4 kJ/mol lower. The largest fall in a barrier was 41 kJ/mol (13%). The reaction enthalpies moved by a mean of 0.1 kJ/mol (0.04%). That leaves out 1 whose repeat hadn't ended.", "products_less_reactants": {"enthalpy_at_298_K_kJ_per_mol": {"ωB97M-V": 489.4, "PBE0-D3(BJ)": 476.5, "r²SCAN-D4": 485.3, "ωB97M(2)": 490.8, "CCSD(T)": 487.9}, "agreement": "The 5 values agree on its sign. They span 14 kJ/mol, or 3% of ωB97M-V's.", "its_parts_kJ_per_mol": {"ωB97M-V electronic energy": 497.9, "spin–orbit shift": -2.1, "PBE0-D3(BJ) zero-point energy": -11.4, "heating to 298 K": 5.0}, "PBE0-D3(BJ)_entropy_at_298_K_J_per_mol_K": 134, "ωB97M-V_Gibbs_energy_at_1_bar_kJ_per_mol": {"298 K": 449, "500 K": 422, "700 K": 395}, "D3(BJ)_dispersion's_part_of_PBE0's_value_kJ_per_mol": 1.3}, "the_broken_bond_in_PBE0-D3(BJ)": {"ligand": "F", "distances_Å": {"Sn–F": 1.928}, "bond_order": 0.59, "relaxed_force_constant_N_per_m": 359, "ligand's_intrinsic_charge_e": -0.62, "ligand's_Bader_charge_e": -0.74, "electronic_energy_to_part_the_unrelaxed_fragments_kJ_per_mol": 488, "their_relaxation_afterwards_kJ_per_mol": {"the rest": -4, "the ligand": 0}}, "ceilings_on_the_rate": {"method": "A rough ceiling, as no path was searched: the equilibrium constant, times the rate at which the two products would rejoin if every collision of hard spheres 5 Å across did so, and at most kT/h. A barrier to rejoining, a change of spin or the need to line up makes the real rate lower, perhaps by powers of ten. It's the forward rate alone, in the high-pressure limit, so a small molecule at a reactor's pressure can be far slower, and a surface far faster. The rates aren't checked against measurements, and an error of 10 kJ/mol changes one 8-fold at 300 °C. The methods share their entropies, whose error can be tenfold too, and isn't in the spread.", "200 °C": {"log10_of_the_rate_per_s": {"ωB97M-V": -37.0, "PBE0-D3(BJ)": -35.6, "r²SCAN-D4": -36.6, "ωB97M(2)": -37.2, "CCSD(T)": -36.9}, "spread_across_methods_in_powers_of_ten": 1.6, "in_ωB97M-V": {"set_by": "the products' parting", "ΔH_kJ_per_mol": 490, "log10_of_the_prefactor_of_exp(−ΔH/RT)_per_s": 17.1}}, "300 °C": {"log10_of_the_rate_per_s": {"ωB97M-V": -27.6, "PBE0-D3(BJ)": -26.4, "r²SCAN-D4": -27.3, "ωB97M(2)": -27.7, "CCSD(T)": -27.5}, "spread_across_methods_in_powers_of_ten": 1.3, "in_ωB97M-V": {"set_by": "the products' parting", "ΔH_kJ_per_mol": 491, "log10_of_the_prefactor_of_exp(−ΔH/RT)_per_s": 17.1}}, "400 °C": {"log10_of_the_rate_per_s": {"ωB97M-V": -21.0, "PBE0-D3(BJ)": -20.0, "r²SCAN-D4": -20.7, "ωB97M(2)": -21.1, "CCSD(T)": -20.9}, "spread_across_methods_in_powers_of_ten": 1.1, "in_ωB97M-V": {"set_by": "the products' parting", "ΔH_kJ_per_mol": 491, "log10_of_the_prefactor_of_exp(−ΔH/RT)_per_s": 17.1}}}, "species": [{"species": "SnH3F", "name": "fluorotrihydridotin", "formula": "H3FSn", "spin": "singlet", "starts_relaxed": {"by the learned potential": 16, "by DFT, until clearly higher": 3}, "in_PBE0-D3(BJ)": {"bonds_to_the_centre": [{"ligand": "H", "count": 3, "distances_Å": {"Sn–H": 1.703}, "bond_order": 0.93, "relaxed_force_constant_N_per_m": 226, "ligand's_intrinsic_charge_e": -0.15}, {"ligand": "F", "count": 1, "distances_Å": {"Sn–F": 1.928}, "bond_order": 0.59, "relaxed_force_constant_N_per_m": 359, "ligand's_intrinsic_charge_e": -0.62}], "angles_degrees": {"F–Sn–H": [105], "H–Sn–H": [114]}, "centre's_charge_e": {"intrinsic": 1.06, "Bader": 1.73}, "dipole_moment_D": 2.75, "highest_filled_level_eV": -9.4, "orbital_gap_eV": 8.45, "zero_point_energy_kJ_per_mol": 57.5, "entropy_at_298_K_J_per_mol_K": 265, "strongest_harmonic_infrared_bands_[cm⁻¹,km/mol]": [[607, 122], [696, 165], [706, 78], [1971, 180], [1972, 156]], "atoms_Å": "Sn 0.000 0.000 0.000; H 1.687 0.215 -0.078; H -0.679 -0.643 -1.423; H -0.839 1.347 0.617; F -0.253 -1.378 1.325"}}, {"species": "SnH3", "name": "tin trihydride", "formula": "H3Sn", "spin": "doublet", "⟨S²⟩_in_ωB97M-V": 0.751, "starts_relaxed": {"by the learned potential": 16, "by DFT, until clearly higher": 3}, "in_PBE0-D3(BJ)": {"bonds_to_the_centre": [{"ligand": "H", "count": 3, "distances_Å": {"Sn–H": 1.716}, "bond_order": 0.96, "relaxed_force_constant_N_per_m": 209, "ligand's_intrinsic_charge_e": -0.13}], "angles_degrees": {"H–Sn–H": [110]}, "centre's_charge_e": {"intrinsic": 0.38, "Bader": 1.01}, "centre's_intrinsic_spin_population": 0.93, "dipole_moment_D": 0.27, "highest_filled_level_eV": -6.13, "orbital_gap_eV": 3.09, "zero_point_energy_kJ_per_mol": 46.1, "entropy_at_298_K_J_per_mol_K": 240, "strongest_harmonic_infrared_bands_[cm⁻¹,km/mol]": [[632, 93], [697, 132], [1870, 29], [1907, 440]], "atoms_Å": "Sn 0.000 0.000 0.000; H 1.246 -0.914 -0.747; H 0.474 1.646 0.113; H -0.314 -0.622 1.568"}}, {"species": "F", "name": "fluorine atom", "formula": "F", "smiles": "[F]", "spin": "doublet", "⟨S²⟩_in_ωB97M-V": 0.752}], "run_times": ["search over shapes, conformers and spins, with the learned potential OrbMol-v2, 2 runs (4 to 5 atoms): 18 to 34 s each on 4 vCPUs (AMD EPYC).", "PBE0-D3(BJ) relaxations and vibrations, in the DFT code, 3 runs (1 to 5 atoms): 4 to 81 s each on 4 vCPUs (AMD EPYC).", "single points in four functionals, with PBE0's charges and bond orders, in the DFT code, 3 runs (1 to 5 atoms): 3 to 27 s each on 4 vCPUs (AMD EPYC).", "PBE0 single points without and with spin–orbit coupling, in the DFT code, 3 runs (2 to 5 atoms): 3 to 7 s each on 4 vCPUs (AMD EPYC).", "CCSD(T) in a triple-zeta basis, and MP2 in a quadruple-zeta one, in the DFT code (5 atoms): 11 s on 8 vCPUs (AMD EPYC).", "CCSD(T) in a triple-zeta basis, and MP2 in a quadruple-zeta one, in the DFT code, 2 runs (1 to 4 atoms): 4 to 10 s each on 4 vCPUs (AMD EPYC).", "PBE0-D3(BJ) single points of the two unrelaxed fragments, in the DFT code (4 atoms): 5 s on 4 vCPUs (AMD EPYC)."]}